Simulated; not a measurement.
{"formula": "Cd3ZnO4", "space_group": "Cmmm", "property": "phonon spectrum", "method": {"name": "harmonic phonons by finite displacements in r²SCAN", "program": "Our DFT code for the forces and phonopy 4.13 for the interpolation, with our own scripts for the force constants and sums", "known_error": "In our tests of r²SCAN, 11 of 136 crystals with a measured structure had an imaginary mode, and in 7 crystals whose lowest mode was at 20i to 73i cm⁻¹, VASP's lay within 9 cm⁻¹ of it."}, "notes": ["The force constants are from frozen waves at 6 distinct wavevectors, on a superlattice that is at least 6 Å across. The softest waves were calculated again with more k-points.", "The zone's boundary is listed only where a wave doubles the cell.", "A negative frequency is an imaginary one.", "Wavevectors q are in the reciprocal axes of the conventional cell. After ≡ comes the shortest equivalent one.", "The remaining notes are on the crystal's structure and ground state.", "The gap of an oxide of Zn, Cd, In or tetravalent Sn in r²SCAN is often half the real one."], "caution": "Some of these results are doubtful; see the notes after them.", "values": {"has_imaginary_modes": true, "most_imaginary_frequency_cm-1": -26, "most_imaginary_at": "q = (1/2, 1/2, 0)", "highest_frequency_cm-1": 520, "optical_frequencies_at_gamma_cm-1": [26, 94, 101, 108, 108, 109, 118, 136, 168, 178, 214, 231, 248, 274, 287, 290, 360, 361, 432, 446, 502], "frequencies_at_zone_boundary_cm-1": {"q = (1/2, 1/2, 0)": [-26, 60, 68, 79, 88, 101, 106, 126, 150, 152, 161, 167, 191, 209, 212, 247, 324, 331, 338, 369, 412, 426, 497, 501], "q = (1, 0, 0) ≡ (0, 1, 0)": [27, 76, 78, 85, 86, 111, 115, 115, 120, 146, 166, 175, 185, 224, 245, 298, 315, 340, 350, 377, 424, 424, 467, 489], "q = (0, 0, 1/2)": [60, 102, 114, 114, 127, 130, 136, 137, 139, 165, 166, 173, 184, 272, 292, 310, 329, 340, 393, 403, 407, 412, 434, 472], "q = (1, 0, 1/2)": [60, 86, 93, 101, 101, 109, 118, 122, 126, 132, 162, 162, 208, 229, 283, 292, 299, 299, 310, 411, 422, 427, 432, 504], "q = (1/2, 1/2, 1/2)": [78, 88, 93, 104, 108, 128, 129, 136, 137, 175, 176, 198, 204, 266, 269, 273, 339, 352, 358, 383, 400, 404, 467, 475]}, "dispersion_cm-1": {"(ζ, 0, 0)": {"ζ = 0": [0, 0, 0, 26, 94, 101, 108, 108, 109, 118, 136, 168, 178, 214, 231, 248, 274, 287, 290, 360, 361, 432, 446, 502], "ζ = 1/4*": [-14, 33, 50, 77, 93, 93, 101, 111, 116, 138, 153, 160, 204, 211, 219, 281, 283, 297, 298, 352, 385, 440, 445, 513], "ζ = 1/2*": [-27, 58, 84, 95, 96, 96, 98, 122, 140, 142, 151, 182, 195, 201, 213, 301, 315, 323, 332, 349, 429, 440, 452, 520], "ζ = 3/4*": [6, 75, 81, 83, 92, 109, 111, 121, 134, 138, 173, 176, 178, 222, 228, 308, 312, 332, 343, 376, 423, 431, 471, 504], "ζ = 1": [27, 76, 78, 85, 86, 111, 115, 115, 120, 146, 166, 175, 185, 224, 245, 298, 315, 340, 350, 377, 424, 424, 467, 489]}, "(0, ζ, 0)": {"ζ = 0": [0, 0, 0, 26, 94, 101, 108, 108, 109, 118, 136, 168, 178, 214, 231, 248, 274, 287, 290, 360, 361, 432, 446, 502], "ζ = 1/4*": [-25, 23, 27, 42, 101, 104, 107, 109, 109, 118, 158, 174, 177, 215, 227, 246, 288, 296, 304, 359, 361, 432, 452, 502], "ζ = 5/12*": [-34, 26, 40, 68, 104, 105, 111, 111, 111, 118, 168, 173, 204, 217, 219, 246, 290, 322, 328, 357, 364, 430, 462, 500], "ζ = 1/2*": [-32, 27, 47, 80, 102, 104, 112, 112, 117, 118, 164, 177, 212, 219, 226, 246, 292, 330, 345, 355, 369, 427, 467, 497], "ζ = 3/4*": [27, 40, 66, 94, 99, 104, 114, 115, 119, 142, 152, 179, 197, 222, 246, 283, 296, 339, 352, 381, 400, 419, 482, 483], "ζ = 1": [27, 76, 78, 85, 86, 111, 115, 115, 120, 146, 166, 175, 185, 224, 245, 298, 315, 340, 350, 377, 424, 424, 467, 489]}, "(0, 0, ζ)": {"ζ = 0": [0, 0, 0, 26, 94, 101, 108, 108, 109, 118, 136, 168, 178, 214, 231, 248, 274, 287, 290, 360, 361, 432, 446, 502], "ζ = 1/24*": [-3, 12, 22, 34, 94, 99, 102, 108, 118, 122, 141, 167, 177, 218, 230, 247, 274, 290, 291, 360, 362, 432, 446, 502], "ζ = 1/8*": [15, 35, 58, 71, 94, 95, 102, 117, 120, 160, 163, 166, 178, 222, 241, 245, 278, 301, 310, 352, 376, 425, 443, 496], "ζ = 1/4*": [41, 65, 97, 98, 102, 106, 119, 126, 150, 152, 153, 205, 211, 216, 245, 289, 313, 331, 332, 354, 399, 422, 436, 476], "ζ = 3/8*": [56, 87, 109, 115, 116, 122, 133, 138, 139, 153, 176, 185, 187, 259, 277, 303, 327, 350, 370, 386, 388, 432, 446, 457], "ζ = 1/2": [60, 102, 114, 114, 127, 130, 136, 137, 139, 165, 166, 173, 184, 272, 292, 310, 329, 340, 393, 403, 407, 412, 434, 472]}}, "density_of_states": {"bin_width_cm-1": 40, "percent_of_modes": [2, 6, 19, 14, 10, 7, 5, 8, 7, 7, 8, 4, 3, 0], "percent_imaginary": 0.7}, "mean_frequency_cm-1": null, "zero_point_energy_meV_per_atom": null, "vibrational_entropy_J_per_K_mol_atoms": null, "isochoric_heat_capacity_J_per_K_mol_atoms": null}, "structure": {"cell": {"a": 6.528, "b": 9.164, "c": 3.277}, "sites": [["Cd", "2a", 0, 0, 0], ["Cd", "4f", 0.25, 0.25, 0.5], ["Zn", "2b", 0.5, 0, 0], ["O", "4h", 0.2558, 0, 0.5], ["O", "4i", 0, 0.272, 0]], "relaxed_in": "r²SCAN", "starting_structure": "a calculated one from the Alexandria database"}, "ground_state": {"method": "r²SCAN", "program": "our DFT code", "energy_above_hull_meV_per_atom": 71, "magnetic_order": "none"}, "notes_on_the_results": {"notes": ["With so small a gap the electrons are smeared by 0.15 eV, as a metal's are, which can put some of them across it.", "The band gap in r²SCAN is too small for Born charges, so the LO–TO splitting is left out near Γ, and the top of each band of modes may be too low. So may the highest frequency, and any gap between the bands may be too wide or not be real.", "There are imaginary modes at 1 of the 6 wavevectors that were calculated. The lowest calculated mode is 26i cm⁻¹ at q = (1/2, 1/2, 0). It has 84% of its kinetic energy on Zn and 13% on O, and moves the atoms mostly along c. Zn moves furthest. So the crystal would distort at 0 K, unless zero-point motion prevents it. Heat can make such a structure stable, which harmonic phonons can't show.", "The sums over the modes don't count as values, since they need every mode to be real. With every imaginary mode, which is 0.7% of all, taken as a real one of the same size, the sums over the zone give a mean frequency of 229 cm⁻¹, a zero-point energy of 42.6 meV per atom, and at 298 K an entropy of 29.0 and a heat capacity of 22.0 J/(K·mol of atoms).", "The dispersion's lines are in the reciprocal axes of the conventional cell, and run from Γ up to the wave that doubles the primitive cell. A point with * is interpolated, which is least sure for the lowest branches, and can make a real mode imaginary. On a superlattice under 10 Å across, a low mode with * can be off by half or more, as one was in our test of HfVGe. A mode with * that lies below the lowest calculated one may be the interpolation's own error. Without the LO–TO splitting, its longitudinal modes may be too low at ζ = 0, and any interpolated point is less sure.", "The remaining notes are on the crystal's structure and ground state.", "Another structure of this formula, one from Alexandria in space group Pmn2_1, lies 9 meV per atom below the crystal."]}, "run_times": {"this_property": ["Our DFT code, r²SCAN single point (8 atoms, 960 k-points): 21 s on 4 vCPUs (AMD EPYC).", "Our DFT code, r²SCAN single point, 53 runs: from 12 s (8 atoms, 960 k-points) to 85 s (16 atoms, 1,000 k-points) on 16 vCPUs, summing to 35 min.", "phonopy, phonon spectrum and thermal properties from given force constants (8 atoms): 2 s on 4 vCPUs (Intel Xeon).", "phonopy, phonon density of states from given force constants (8 atoms): 1 s on 4 vCPUs (Intel Xeon).", "phonopy, phonon dispersion from given force constants (8 atoms): 1 s on 4 vCPUs (Intel Xeon).", "Together these used 9.3 vCPU-hours."]}}